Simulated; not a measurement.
{"material": "amorphous SiO₂/largely crystalline HfO₂ with an oxide layer of 50% Lu and 50% Pm", "family": "dipole layers between amorphous silica and largely crystalline hafnia", "design": {"dopant": "Lu", "codopant": "Pm", "share": 50}, "added_cations_1e14_per_cm2": {"Lu": 3.63, "Pm": 3.63}, "method": "Learned potentials made this structure. NEP89 quenched the two films, and PET-MAD relaxed them, and then, with every mass set to 25 u, melted the middle of the stack at 5000 K, held it at 3200 K for 4.5 ps, cooled it to 1400 K in 9 ps and then to 100 K, and relaxed it. r²SCAN in our DFT code at 500 eV (PAW, Γ point, dipole correction) then relaxed it for up to 12 steps, towards 0.12 eV/Å. Atoms tagged 0 stayed where the potentials put them, and those tagged 2 moved as one body. The undoped stacks' and crystalline oxides' values were calculated beforehand in our DFT code, with the same PAW files. A threshold shift is the vacuum step of a blank, which is the same stack with a layer of HfO₂, less this stack's. The learned potential is poor for open 4f shells, so it melted La in place of Pm, and only the DFT relaxation tells the two apart. There Pm is trivalent, with its 4f electrons held in the core, so their levels are left out of the gap.", "check_against_measurements": "This method missed its check: for six elements, differences between mean shifts were 0.32 V off, where 0.25 was allowed and predicting no change gives 0.44. That supports a large change's direction, and not its size. The other quantities are unchecked. No measured shift was compared for Lu. No measured shift was compared for Pm.", "limits": "There is no silicon channel, gate metal or fixed charge, and the layer was put at the interface by hand. The potentials have no explicit long-range electrostatics. PET-MAD's energies favour large dipoles more than r²SCAN's do, so it probably exaggerates differences between layers. The slab's free faces can set its gap. The melt's height is fixed by an assumed volume for each oxide, which the added thickness mostly repeats.", "note": "This is one small glass. Its step scatters from glass to glass by 0.6 to 1.2 V, depending on the layer, so only the mean of many is a prediction. A state's shares are as our DFT code divides it among the atoms, and another division would give other shares.", "caution": "Some of these results are doubtful; see the notes after them.", "zero_of_the_shifts": "The blank only adds HfO₂ to HfO₂, which should shift nothing, yet its vacuum step lies 0.26 ± 0.05 V from that of the stack with no layer, for an unknown cause. So the zero of these shifts is unsure by about that much, and those from the blank were mostly more negative than the measured ones.", "threshold_shift_of_all_cells_V": {"mean": -0.48, "standard_error": 0.073, "cells": 127, "mean_from_the_stack_with_no_layer": -0.215}, "r2SCAN": {"vacuum_step_hafnia_less_silica_eV": -1.261, "slab_gap_eV": 4.435, "highest_filled_state_shares": {"O": 0.93, "Si": 0.02, "Hf": 0.01, "Pm": 0.01, "Lu": 0.03}, "lowest_empty_state_shares": {"O": 0.39, "Si": 0.0, "Hf": 0.61, "Pm": 0.0, "Lu": 0.0}, "threshold_shift_V": -0.384, "largest_force_left_eV_per_angstrom": 0.045, "dopants": {"Lu": {"effective_coordination_number": 5.4, "oxygen_bond_angstrom": 2.21, "share_of_its_oxygens_on_Si": 0.42, "share_of_its_oxygens_on_Hf": 0.58}, "Pm": {"effective_coordination_number": 5.74, "oxygen_bond_angstrom": 2.394, "share_of_its_oxygens_on_Si": 0.47, "share_of_its_oxygens_on_Hf": 0.58}}, "Si_O_Si_bridges": 40, "oxygens_on_one_Si": 16, "O_O_bonds": 0}, "structure_from_the_learned_potentials": {"cell_angstrom": [10.5, 10.5, 29.0], "elements": "O O O O O O Si Si Si O O O Si O Si Si Si Si O O O O O Si O O O Si O O Si O O O Si O O O Si O O Si O O O O O Si Si O Si O O O O O Si O O Si O Si O Si Si Si O O Si O O O O Hf Hf O Hf Hf O O Hf O O O Hf O O O O O O O Hf O Hf O O O O O Hf Hf O O O Hf Hf Hf O Hf O Hf O O O Hf O Hf O O O O O Hf O O O O O Hf O O Hf O Hf O O O Hf O O Hf Hf O O O O O O Pm O O Lu Pm Pm O Lu Lu O O Lu Pm O O", "tags": "11001100000011010001100001110101101101101100000100001011100001010101011112222112122221212122212121222122211211112112121221211112221211111111221211111111111111111111", "positions_angstrom": [[2.926, 4.369, 9.936], [6.442, 10.094, 13.049], [2.245, 6.961, 5.904], [9.739, 0.756, 5.117], [3.428, 9.874, 13.147], [7.885, 10.04, 8.923], [4.377, 3.445, 6.685], [8.325, 4.834, 6.466], [2.793, 5.748, 6.832], [3.972, 4.904, 6.053], [1.731, 2.239, 8.755], [9.006, 8.667, 5.445], [7.009, 9.378, 11.728], [3.551, 5.415, 13.171], [6.05, 4.673, 8.693], [9.076, 10.459, 9.973], [5.438, 9.182, 6.522], [8.047, 7.608, 6.242], [8.058, 1.578, 6.888], [3.541, 1.851, 10.782], [3.135, 6.725, 10.806], [2.16, 9.079, 7.655], [0.265, 2.458, 6.694], [9.608, 6.411, 8.477], [4.755, 3.789, 8.246], [7.184, 3.926, 9.754], [9.219, 3.881, 11.496], [2.89, 8.623, 13.977], [3.973, 8.956, 5.846], [1.149, 2.863, 11.201], [6.451, 1.424, 6.766], [8.894, 1.631, 10.084], [9.1, 6.297, 13.499], [10.213, 9.863, 7.324], [6.594, 2.994, 13.436], [5.534, 0.632, 16.35], [1.187, 9.284, 5.247], [5.329, 5.785, 9.622], [8.386, 6.781, 14.893], [9.506, 5.06, 7.578], [1.096, 5.328, 12.083], [0.3, 3.848, 12.132], [5.422, 9.258, 8.165], [1.712, 4.614, 7.304], [3.032, 2.526, 6.572], [6.487, 8.022, 6.115], [5.645, 2.652, 6.054], [3.658, 5.792, 9.594], [9.346, 2.083, 6.028], [3.34, 6.514, 8.145], [2.411, 8.58, 6.119], [6.914, 4.845, 7.312], [8.539, 9.9, 11.412], [8.411, 7.38, 7.851], [0.034, 9.728, 9.66], [9.261, 6.215, 10.021], [2.422, 2.791, 10.167], [0.404, 7.352, 8.248], [8.251, 6.157, 5.529], [1.647, 2.975, 7.326], [6.047, 0.08, 5.962], [2.518, 6.194, 12.208], [5.942, 1.275, 8.299], [8.086, 2.901, 10.733], [10.173, 9.781, 5.703], [6.284, 10.324, 9.015], [8.738, 3.546, 5.544], [5.944, 10.189, 10.616], [0.667, 8.96, 8.268], [7.029, 2.436, 11.889], [4.029, 7.678, 14.658], [6.938, 7.794, 11.652], [5.497, 6.904, 19.909], [2.005, 4.522, 22.35], [9.002, 4.516, 22.356], [0.253, 0.381, 22.059], [0.258, 7.106, 23.452], [8.805, 5.471, 18.059], [5.556, 9.462, 20.129], [7.256, 5.632, 22.072], [7.233, 8.068, 19.605], [7.256, 0.382, 22.066], [5.507, 5.962, 23.883], [0.237, 3.103, 21.868], [3.754, 1.853, 23.451], [8.929, 5.688, 16.007], [2.003, 0.713, 23.869], [4.088, 1.51, 18.64], [5.502, 3.15, 23.836], [2.017, 9.551, 20.235], [2.013, 8.406, 23.815], [3.772, 8.355, 21.863], [0.249, 1.854, 23.451], [1.913, 4.249, 16.011], [3.763, 7.108, 23.451], [9.054, 1.872, 20.064], [9.009, 8.403, 23.829], [0.474, 9.48, 18.18], [2.009, 5.966, 23.875], [1.996, 3.153, 23.818], [5.508, 9.768, 22.347], [2.129, 0.45, 18.511], [9.005, 0.708, 23.876], [3.757, 0.382, 22.057], [5.513, 8.404, 23.826], [7.393, 3.037, 19.796], [5.5, 0.036, 18.264], [5.508, 4.517, 22.359], [5.087, 2.348, 13.696], [3.587, 3.077, 19.815], [8.973, 4.402, 20.162], [5.156, 5.996, 14.437], [5.499, 0.708, 23.874], [9.242, 7.047, 19.295], [1.876, 7.019, 19.644], [7.252, 1.854, 23.458], [6.912, 1.405, 18.776], [9.004, 9.767, 22.349], [5.162, 5.021, 16.114], [9.011, 5.96, 23.88], [3.762, 3.104, 21.87], [3.777, 4.102, 18.115], [3.76, 5.63, 22.067], [0.204, 8.898, 16.229], [1.964, 1.814, 19.99], [5.494, 4.066, 20.127], [3.66, 9.489, 18.214], [8.995, 3.151, 23.834], [7.25, 3.101, 21.873], [2.006, 9.772, 22.343], [8.988, 9.436, 20.207], [0.254, 5.629, 22.066], [3.723, 8.039, 19.643], [1.965, 4.324, 20.14], [0.209, 3.012, 19.725], [0.784, 7.008, 16.785], [0.245, 1.591, 18.231], [3.85, 6.724, 18.033], [0.324, 8.232, 19.808], [6.821, 7.069, 14.736], [0.252, 8.353, 21.866], [7.26, 7.108, 23.458], [5.436, 5.507, 18.273], [7.262, 8.352, 21.868], [0.03, 4.272, 18.048], [6.501, 4.647, 13.301], [9.515, 0.197, 16.265], [7.271, 4.148, 18.109], [2.257, 1.305, 16.611], [4.149, 2.636, 16.144], [7.575, 2.287, 14.512], [7.243, 9.384, 18.048], [8.939, 0.335, 18.571], [0.318, 2.423, 16.045], [7.38, 10.494, 15.155], [2.003, 7.502, 13.058], [4.609, 0.798, 12.248], [8.031, 6.02, 11.69], [7.102, 6.685, 18.024], [0.234, 3.538, 13.704], [2.017, 5.53, 17.964], [0.813, 5.734, 14.71], [9.067, 8.229, 15.28], [1.699, 9.099, 15.009]]}, "structure_after_r2SCAN": {"cell_angstrom": [10.5, 10.5, 29.0], "elements": "O O O O O O Si Si Si O O O Si O Si Si Si Si O O O O O Si O O O Si O O Si O O O Si O O O Si O O Si O O O O O Si Si O Si O O O O O Si O O Si O Si O Si Si Si O O Si O O O O Hf Hf O Hf Hf O O Hf O O O Hf O O O O O O O Hf O Hf O O O O O Hf Hf O O O Hf Hf Hf O Hf O Hf O O O Hf O Hf O O O O O Hf O O O O O Hf O O Hf O Hf O O O Hf O O Hf Hf O O O O O O Pm O O Lu Pm Pm O Lu Lu O O Lu Pm O O", "tags": "11001100000011010001100001110101101101101100000100001011100001010101011112222112122221212122212121222122211211112112121221211112221211111111221211111111111111111111", "positions_angstrom": [[2.899, 4.425, 9.92], [6.457, 10.187, 13.019], [2.245, 6.961, 5.904], [9.739, 0.756, 5.117], [3.412, 9.925, 12.762], [7.888, 10.029, 8.891], [4.377, 3.445, 6.685], [8.325, 4.834, 6.466], [2.793, 5.748, 6.832], [3.972, 4.904, 6.053], [1.731, 2.239, 8.755], [9.006, 8.667, 5.445], [6.989, 9.436, 11.703], [3.536, 5.526, 12.969], [6.05, 4.673, 8.693], [9.074, 10.458, 9.945], [5.438, 9.182, 6.522], [8.047, 7.608, 6.242], [8.058, 1.578, 6.888], [3.587, 1.941, 10.698], [3.085, 6.844, 10.699], [2.16, 9.079, 7.655], [0.265, 2.458, 6.694], [9.608, 6.411, 8.477], [4.755, 3.789, 8.246], [7.187, 3.934, 9.701], [9.207, 3.897, 11.39], [2.835, 8.787, 13.714], [3.973, 8.956, 5.846], [1.169, 2.91, 11.208], [6.451, 1.424, 6.766], [8.887, 1.631, 10.031], [9.081, 6.579, 13.241], [10.213, 9.863, 7.324], [6.561, 3.179, 13.279], [5.443, 1.007, 15.973], [1.187, 9.284, 5.247], [5.331, 5.786, 9.628], [8.346, 7.123, 14.6], [9.506, 5.06, 7.578], [1.037, 5.424, 11.96], [0.26, 3.94, 12.028], [5.422, 9.258, 8.165], [1.712, 4.614, 7.304], [3.032, 2.526, 6.572], [6.487, 8.022, 6.115], [5.645, 2.652, 6.054], [3.659, 5.826, 9.586], [9.346, 2.083, 6.028], [3.34, 6.514, 8.145], [2.411, 8.58, 6.119], [6.914, 4.845, 7.312], [8.53, 9.916, 11.384], [8.411, 7.38, 7.851], [0.036, 9.73, 9.65], [9.264, 6.207, 10.004], [2.42, 2.846, 10.143], [0.404, 7.352, 8.248], [8.251, 6.157, 5.529], [1.647, 2.975, 7.326], [6.047, 0.08, 5.962], [2.449, 6.296, 12.078], [5.942, 1.275, 8.299], [8.082, 2.909, 10.664], [10.173, 9.781, 5.703], [6.294, 10.328, 8.996], [8.738, 3.546, 5.544], [5.956, 10.258, 10.59], [0.667, 8.96, 8.268], [6.989, 2.466, 11.794], [3.97, 7.866, 14.416], [6.828, 7.867, 11.559], [5.454, 7.292, 19.523], [1.941, 4.926, 21.936], [8.938, 4.92, 21.942], [0.189, 0.784, 21.644], [0.194, 7.509, 23.037], [8.753, 5.823, 17.738], [5.507, 9.841, 19.715], [7.192, 6.035, 21.657], [7.177, 8.465, 19.182], [7.192, 0.786, 21.651], [5.443, 6.365, 23.468], [0.173, 3.506, 21.453], [3.69, 2.256, 23.037], [8.934, 6.045, 15.697], [1.939, 1.116, 23.454], [4.024, 1.875, 18.248], [5.438, 3.554, 23.421], [1.95, 9.943, 19.832], [1.949, 8.809, 23.4], [3.708, 8.758, 21.448], [0.185, 2.257, 23.036], [1.88, 4.552, 15.685], [3.699, 7.511, 23.036], [8.988, 2.267, 19.667], [8.945, 8.806, 23.414], [0.434, 9.821, 17.766], [1.945, 6.369, 23.46], [1.933, 3.556, 23.403], [5.444, 10.171, 21.932], [2.073, 0.812, 18.131], [8.941, 1.111, 23.462], [3.694, 0.786, 21.642], [5.449, 8.807, 23.412], [7.322, 3.404, 19.395], [5.421, 0.412, 17.852], [5.444, 4.92, 21.944], [5.037, 2.608, 13.563], [3.523, 3.446, 19.418], [8.911, 4.795, 19.752], [5.121, 6.229, 14.141], [5.436, 1.111, 23.46], [9.188, 7.437, 18.913], [1.814, 7.408, 19.221], [7.188, 2.257, 23.044], [6.838, 1.771, 18.398], [8.94, 10.17, 21.935], [5.136, 5.248, 15.784], [8.947, 6.364, 23.466], [3.698, 3.507, 21.455], [3.727, 4.453, 17.727], [3.696, 6.033, 21.652], [0.164, 9.243, 15.835], [1.916, 2.193, 19.611], [5.432, 4.459, 19.729], [3.6, 9.844, 17.816], [8.932, 3.554, 23.42], [7.186, 3.504, 21.459], [1.942, 10.175, 21.928], [8.919, 9.828, 19.792], [0.19, 6.032, 21.651], [3.673, 8.405, 19.236], [1.903, 4.71, 19.718], [0.159, 3.378, 19.329], [0.744, 7.35, 16.349], [0.212, 1.916, 17.896], [3.812, 7.071, 17.654], [0.273, 8.612, 19.405], [6.776, 7.289, 14.451], [0.188, 8.757, 21.451], [7.196, 7.511, 23.043], [5.396, 5.858, 17.915], [7.198, 8.755, 21.454], [-0.045, 4.586, 17.628], [6.512, 4.814, 13.019], [9.508, 0.587, 15.893], [7.212, 4.515, 17.726], [2.209, 1.638, 16.223], [4.044, 2.983, 15.833], [7.565, 2.542, 14.36], [7.183, 9.772, 17.581], [8.872, 0.726, 18.175], [0.318, 2.746, 15.757], [7.374, 10.829, 14.987], [1.892, 7.587, 12.937], [4.67, 0.933, 12.154], [7.897, 6.071, 11.576], [7.057, 7.049, 17.645], [0.116, 3.721, 13.608], [1.986, 5.866, 17.568], [0.639, 5.962, 14.45], [8.966, 8.604, 14.95], [1.695, 9.447, 14.678]]}, "notes_on_the_results": {"known_limit": "Where our DFT code holds a lanthanide's 4f shell in the core, it uses pslibrary's PAW files with an added f projector. That projector was set by agreement with VASP, so a repeat in VASP isn't wholly independent. "}, "run_times": ["melt and quench of 2 cells with the learned potential PET-MAD, 64 runs (164 atoms): 2,799 to 5,466 s each on 4 vCPUs (AMD EPYC, Intel Xeon).", "r²SCAN relaxation in our DFT code, 128 runs (164 atoms): 192 to 1,588 s each on 16 vCPUs (AMD EPYC, Intel Xeon).", "HSE06 single point in our DFT code, 4 runs (164 atoms): 889 to 1,066 s each on 16 vCPUs (Intel Xeon)."]}